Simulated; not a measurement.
{"formula": "MgHg3Te4", "space_group": "P-43m", "property": "Pockels effect", "method": {"name": "r²SCAN perturbation theory for χ⁽²⁾, the Raman tensors and the Born charges, and r²SCAN+rVV10 finite displacements for the vibrations at Γ, in a clamped cell at 0 K and at low optical frequency", "program": "The DFT code, with our own scripts for combining those by Veithen, Gonze and Ghosez's formula", "known_error": "The error of these figures isn't known, since our tests against measurement counted no such run."}, "notes": ["A direction in square brackets is a lattice vector's.", "If spin–orbit coupling, which this response leaves out, makes the real gap narrower than r²SCAN's is without it, the electrons' response is probably larger, and if it closes or inverts the gap these values don't hold.", "The remaining notes are on the crystal's structure and ground state.", "The ground state's two gaps alone don't show whether spin–orbit coupling has inverted the bands.", "With spin–orbit coupling a gap in r²SCAN+rVV10 is usually too narrow, unless the bands are inverted, so it needn't be nearer the real one than the gap without."], "caution": "Some of these results are doubtful; see the notes after them.", "structure": {"cell": {"a": 6.504}, "sites": [["Mg", "1a", 0, 0, 0], ["Hg", "3c", 0, 0.5, 0.5], ["Te", "4e", 0.2473, 0.2473, 0.2473]], "relaxed_in": "r²SCAN+rVV10", "starting_structure": "a calculated one, made by putting other elements into a structure from the Materials Project or the Crystallography Open Database and relaxing it with the learned potential PET-OMat"}, "values": {"largest_r_pm_per_V": null, "largest_n3r_pm_per_V": null, "largest_n3r_over_the_permittivity_along_the_field_pm_per_V": null}, "ground_state": {"method": "r²SCAN+rVV10", "program": "dft", "energy_above_hull_meV_per_atom": 13, "magnetic_order": "none"}, "notes_on_the_results": {"notes": ["This run failed a check, so its figures are only in these notes, as calculated, and aren't given as values. In r²SCAN+rVV10 the least direct gap is only 0.37 eV, under our limit of 0.7 eV, below which a response of third order depends strongly on the gap, and may not be converged.", "The electrons' response keeps r²SCAN's own gap, which is about 0.4 eV on its k-mesh, though a mesh can miss the band edges. The cell is clamped, as above its acoustic resonances, so the part that a piezoelectric strain adds is left out.", "r in pm/V, with its electrons' and its ions' parts in brackets, and x, y and z along a, b and c: r₄₁ = −14.9 (−10.4, −4.51), and symmetry gives the rest.", "The largest coefficient for any polarisation of the light and direction of the field is 17.2 pm/V, for light polarised along [111] and a field along [111]. The clamped permittivity along that field is 18.0.", "Of that coefficient, taken as positive, the electrons give +12.0 pm/V and the ions +5.21. The ions' largest parts come from the vibrations at 27 cm⁻¹ (+4.73 pm/V, with its kinetic energy 52% on Hg and 40% on Te) and 100 cm⁻¹ (+1.17 pm/V, with 66% on Hg and 32% on Te).", "The electrons' refractive index n at low frequency is 3.270. A field E changes the refractive index n by −n³rE/2.", "The product n³r reaches 602 pm/V, for about the same light and field as r.", "The ratio of n³r to the clamped permittivity along the field reaches 33.5 pm/V, for about the same light and field as r.", "The remaining notes are on the crystal's structure and ground state.", "In r²SCAN+rVV10, a gap as narrow as this crystal's is often half the real one, or less."]}, "run_times": {"this_property": ["r²SCAN DFPT Raman tensors and χ⁽²⁾ with their ground state (8 atoms, 4×4×4 k-mesh, 9×9×9 k-mesh for the density and further k-points of its own for the field's response): 8.9 min on 16 vCPUs (AMD EPYC).", "r²SCAN+rVV10 finite-difference Γ-point phonons with their ground state (8 atoms, 128 k-points): 2.8 min on 4 vCPUs (Intel Xeon Platinum 8488C).", "r²SCAN DFPT permittivity and Born charges with their ground state (8 atoms, 128 k-points, further k-points of its own for the field's response): 3.0 min on 4 vCPUs (Intel Xeon Platinum 8488C).", "Together these used 2.8 vCPU-hours."]}}